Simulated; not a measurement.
{"formula": "BaAlF5", "space_group": "P2_1", "property": "orbital make-up of the electronic states", "method": {"name": "r²SCAN, with Löwdin's projections of the states", "program": "our DFT code", "known_error": "In our tests on 61 crystals, our DFT code and VASP agreed within 0.05 eV on a centre and 1 point on a share nine times in ten, but another choice of orbitals often changes a share by 10 to 60% of itself, and typically moves a centre by 0.1 eV, or by 0.3 for an early metal's d and 0.7 for a metal's p."}, "notes": ["Our DFT code projects the states on free atoms' orbitals, made orthogonal by Löwdin's method, and our own script averages over energy, so counts and shares are approximate.", "A shell's centre is the mean energy of the middle 80% of its filled states, over all its element's atoms, and its marks are the means around their 10% and 90% points. Its count includes its share of the bonds, so a formally empty shell has one too.", "What a shell has below the lowest energy that is counted, as in the 2s bands of N, O and F, is left out, so its count can be short.", "Energies are from the valence-band top, and states are counted down to −12 eV, or −17 for Ba 5p. A shell may have gaps between its marks, so its centre is a mean and needn't be a level. Weight in a distant band can pull a mark far out, and the centre too.", "The shares of the highest filled and the lowest empty state are means over any states that are degenerate with them. Those within 0.3 eV can differ, since a flatter band nearby can outweigh that state.", "The empty d shell of Ba is projected on for the shares, and not for the counts.", "The d shell of Ba is wide enough to take in part of the neighbours' states, so its weight in the filled states can be too high.", "These states are calculated without spin–orbit coupling, which would split Ba 5p.", "The remaining notes are on the crystal's structure and ground state.", "A real form can lie above another if it is made at high pressure or temperature. DFT can also misrank two forms, as r²SCAN puts rutile above anatase, and hcp Co above bcc.", "The gap of a halide in r²SCAN is typically 25 to 35% too narrow, by our tests."], "caution": "Some of these results are doubtful; see the notes after them.", "values": {"filled_shells": {"Ba 5p": {"electrons_per_atom": 5.9, "centre_eV": -8.47, "lower_mark_eV": -8.6, "upper_mark_eV": -7.4}, "Al 3p": {"electrons_per_atom": 0.5, "centre_eV": -3.15, "lower_mark_eV": -5.9, "upper_mark_eV": -1.7}, "F 2p": {"electrons_per_atom": 5.7, "centre_eV": -1.59, "lower_mark_eV": -3.7, "upper_mark_eV": -0.3}}, "shares_within_0.3_eV_of_the_valence_band_top_percent": {"F 2p": 98, "Ba 5d": 1, "the rest": 1}, "shares_within_0.3_eV_of_the_conduction_band_bottom_percent": {"Ba 5d": 5, "F 2p": 2, "Al 3p": 1, "the rest": 92}, "shares_of_the_highest_filled_state_percent": {"F 2p": 99, "the rest": 1}, "shares_of_the_lowest_empty_state_percent": {"Ba 5d": 3, "F 2p": 1, "the rest": 96}}, "structure": {"cell": {"a": 5.257, "b": 9.672, "c": 7.383, "beta": 91.17}, "sites": [["Ba", "2a", 0.0147, 0, 0.387], ["Ba", "2a", 0.4856, 0.3459, 0.1401], ["Al", "2a", 0.017, 0.6308, 0.0758], ["Al", "2a", 0.4745, 0.2356, 0.6311], ["F", "2a", 0.0128, 0.7593, 0.9019], ["F", "2a", 0.0475, 0.5141, 0.2585], ["F", "2a", 0.2, 0.2453, 0.7953], ["F", "2a", 0.2306, 0.5331, 0.9424], ["F", "2a", 0.2496, 0.0497, 0.0307], ["F", "2a", 0.2475, 0.252, 0.448], ["F", "2a", 0.2735, 0.7369, 0.5279], ["F", "2a", 0.2949, 0.7296, 0.1749], ["F", "2a", 0.4407, 0.0555, 0.6376], ["F", "2a", 0.4882, 0.4171, 0.6588]], "relaxed_in": "r²SCAN", "starting_structure": "a measured one from the Crystallography Open Database"}, "ground_state": {"method": "r²SCAN", "program": "our DFT code", "energy_above_hull_meV_per_atom": 9, "magnetic_order": "none"}, "notes_on_the_results": {"notes": ["The highest energy at which Ba 5p holds most of the states is −8.24 eV, and the next band begins 2.70 eV above that.", "The rest of the states lies in shells that aren't named, such as most elements' outer s, or in no orbital, as between the atoms. At the conduction-band bottom it is so large that the named shells are a poor description. Most metals' empty p shells aren't projected on, so their neighbours' counts and shares take in part of that weight.", "The remaining notes are on the crystal's structure and ground state.", "The crystal lies 9 meV per atom above another structure of this formula, a measured one (COD 1000129) in space group P2_12_12_1."]}, "run_times": {"this_property": ["Our DFT code, r²SCAN single point with density of states, 2 runs (28 atoms, 60 k-points, 528-point k-mesh for the density of states): 1.8 min each on 16 vCPUs (AMD EPYC).", "Of these, the runs added for the analysis of the shells (methods run: r²SCAN) used 28 vCPU-minutes.", "Of these, the runs added for the analysis of the band edges (methods run: r²SCAN) used 29 vCPU-minutes.", "A calculation may also rest on runs that weren't added for it."]}}